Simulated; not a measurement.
{"formula": "HfPd6Zn5", "space_group": "Cmmm", "property": "Bader charges", "method": {"name": "r²SCAN, with Bader's analysis of the density", "program": "our DFT code", "known_error": "In our tests on over 100 crystals, our DFT code's and VASP's mean charges of an element differed by 0.01 e in the median, and by about 0.3 e at most, in perchlorates, where our DFT code's match a calculation with all the electrons."}, "notes": ["Sites are numbered by element in the order of the structure's list, and are given only where an element's atoms differ by 0.05 e or more.", "A Bader charge is not an oxidation state: in a salt it's usually smaller, and in an alloy it also counts how the atoms share the space.", "Our own script averages the atoms' charges, and gives any maximum of the density on a bond between two like atoms of a non-metal or metalloid to those atoms.", "Electrons between the atoms, as in an electride, count as an atom's unless the density has a maximum there.", "The values leave out spin–orbit coupling."], "values": {"mean_charges_e": {"Hf": 1.79, "Pd": -0.61, "Zn": 0.38}, "charges_of_unlike_sites_e": {"Pd1": -0.7, "Pd2": -0.57, "Zn1": 0.43, "Zn2": 0.32, "Zn3": 0.42}, "mean_basin_volumes_Å3": {"Hf": 12.4, "Pd": 17.3, "Zn": 11.8}}, "structure": {"cell": {"a": 4.076, "b": 12.155, "c": 7.075}, "sites": [["Hf", "2a", 0, 0, 0], ["Pd", "4l", 0, 0.5, 0.2552], ["Pd", "8n", 0, 0.1686, 0.257], ["Zn", "2d", 0, 0, 0.5], ["Zn", "4i", 0, 0.3275, 0], ["Zn", "4j", 0, 0.337, 0.5]], "relaxed_in": "r²SCAN", "starting_structure": "a calculated one from the Alexandria database"}, "ground_state": {"method": "r²SCAN", "program": "our DFT code", "energy_above_hull_meV_per_atom": 16, "magnetic_order": "none"}, "run_times": {"this_property": ["Our DFT code, r²SCAN single point with Bader charges (12 atoms, 480 k-points): 67 s on 4 vCPUs (AMD EPYC)."]}}